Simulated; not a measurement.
{"molecule": "Ti(tBu)(OMe)3", "what": "How (tert-butyl)trimethoxotitanium ionises, takes up an electron and breaks into ions, in the gas", "formula": "C7H18O3Ti", "ligands": {"tBu": "tert-butyl", "OMe": "methoxo"}, "about": "Each species is calculated as one molecule in vacuum, in its lowest form found. Molecules are chosen to fill series, and some have never been made.", "series": ["The ions of M(tBu)(OMe)3, in the gas", "The ions of Ti(OMe)3X, in the gas", "Ions by the loss of tBu from M(tBu)(OMe)3, in the gas", "Ions by the loss of X from Ti(OMe)3X, in the gas", "Ions by the loss of OMe from M(tBu)(OMe)3, in the gas", "Ions by the loss of OMe from Ti(OMe)3X, in the gas"], "method": {"program": "PySCF 2.15.1, with density fitting. Our own code converges most of its orbitals, by direct minimisation, moves the atoms, and does some of its sums in a faster order.", "structures": "Relaxed in ωB97X-D3(BJ) and def2-TZVP (def2-SVP on C and H past 12 atoms), with core potentials beyond Kr, and with diffuse s and p functions for an anion. Differences of its forces gave the harmonic vibrations. Hirshfeld's charges and spins rest on spherical, spin-restricted Hartree–Fock atoms in their ground configurations, with fractional fillings.", "search": "A neutral's shapes, conformers and spins were searched with the learned potential OrbMol-v2, and then with DFT. Each ion was relaxed in its likely spins, first in def2-SVP, from the neutral's structure, from forms that the potential proposed and, with up to 8 atoms, from stretched and bent ones. It's the lowest form that any start reached, even if its bonds changed. Other isomers weren't searched for, and may lie lower. For Ti(tBu)(OMe)2, a low form with other bonds that the search had passed over was then tried in ωB97M-V. Whatever its spin, such a further form is given only if, with the shared terms, it's over 0.05 eV below the first in ωB97M-V, and below it in another functional too.", "energies": "Differences of single points on those structures, with all electrons and scalar relativity (X2C), in x2c-TZVPPall with diffuse s, p and d functions (on H, x2c-TZVPall with a diffuse s). Each electronic state is the lowest found in ωB97X-D3(BJ), and the other methods start from it. Open shells are unrestricted, and so is a singlet where that was found to lower it. The main method is ωB97M-V, whose VV10 term is added after convergence, and B2GP-PLYP is a double hybrid. Each species has the spin that is lowest in ωB97M-V, unless all three other functionals put another lower. PBE0, and r²SCAN more so, tend to spread a hole or an extra electron too widely, which makes such ions too stable. An anion counts only if it holds its electron, in ωB97M-V and at its own structure, since the energy of one that doesn't depends on the basis.", "shared_terms": "Every method's value includes the same spin–orbit shift, from two-component X2C with Boettger's screening, in a split-valence basis, with 30% exact and 70% non-collinear Slater exchange, whose spin part is scaled where a transition metal's spin would otherwise change. In tests that scaling itself lowered a state by up to 0.14 eV (2% of an ionisation energy), and which states had it isn't recorded. The shift can also miss much of a degenerate level's lowering, which matters most in small radicals of heavy metals. Adiabatic values and thresholds are for 0 K, with the same unscaled zero-point energies. Vertical ones have none. An affinity is positive where the anion lies below the neutral.", "neutrals_whose_search_was_refined_in_PBE0-D3(BJ)_in_dft": ["Ti(tBu)(OMe)3", "Ti(OMe)3", "tBu", "OCH3"]}, "checks_against_measurements": ["On 24 measured vertical ionisation energies of transition metals' compounds (d⁰ and d¹⁰ halides and oxides, metallocenes and two carbonyls), ωB97M-V is off by a mean of 0.22 eV (2.3%), which passes the limit of 5% that was set beforehand, as do its trends. It had no case like this one, so this counts as unchecked.", "On 23 measured adiabatic ionisation energies of transition metals' compounds (small oxides, carbonyls, Cp compounds and three monofluorides), ωB97M-V is off by a mean of 0.22 eV (2.9%), which passes the limit of 5% that was set beforehand, as do its trends. It had no case like this one, so this counts as unchecked.", "On 36 measured adiabatic electron affinities of transition metals' compounds (mostly oxides and carbonyls, with only two halides), ωB97M-V is off by a mean of 0.20 eV (9.8%), which passes the limit of 12% that was set beforehand, as do its trends. It had no case like this one, so this counts as unchecked.", "On 14 measured vertical detachment energies (two thirds of them of metal halides' closed-shell anions), ωB97M-V is off by a mean of 0.13 eV (2.7%), but that is too few to judge. It gave no value for 1 more. Its mean signed error is -2.0%, and its largest is 0.22 eV. Its differences between related molecules are 17% off, and 5 of the 5 that are clearly not zero have the right sign. The other methods' mean errors are PBE0-D3(BJ) 11.1% on 14, r²SCAN-D4 15.0% on 14, B2GP-PLYP-D3(BJ) 5.4% on 14, CCSD(T) 1.2% on 14.", "On 16 measured thresholds of dissociative ionisation (of halomethanes, three hydrides and three carbonyls), ωB97M-V is off by a mean of 0.25 eV (2.1%), which passes the limit of 3% that was set beforehand, as do its trends. It had no case like this one, so this counts as unchecked.", "Vertical affinities and the other thresholds have no check of their own."], "check_of_the_search": "120 of these molecules, of up to 25 atoms, were drawn at random and calculated again from other starts, with twice the search. Of 63 main-group ones, 59 kept their ionisation energies and adiabatic affinity within 0.05 eV (about 0.5% of an ionisation energy), and in 1 a value changed by over 0.2 eV or only one search found the ion. Of 57 with a transition metal, 54 kept their ionisation energies and adiabatic affinity within 0.05 eV (about 0.5% of an ionisation energy), and in none a value changed by over 0.2 eV or only one search found the ion.", "check_in_a_second_code": "Psi4 1.11 repeated ωB97M-V's single points for 56 small molecules drawn at random, from its own first guess and with no search for the electronic state. Of 99 adiabatic ionisation energies and affinities, 88 agree within 0.02 eV (about 0.2% of an ionisation energy, or 1% of an affinity), and 9 differ by over 0.1 eV. In 8 of those Psi4's total energies are the higher, as they would be if it stopped in a higher state. The median difference is 0.3 meV. ", "doubts": ["For 53 smaller compounds of Ti(IV), ωB97M-V's adiabatic affinities were a median 0.24 eV (14%) above CCSD(T)'s, its covalent bond energies 0.31 eV (8%) below, and its thresholds of attachment 0.37 eV (15%) below. The double hybrid's medians were within about 0.1 eV.", "Some of these results are doubtful; see the notes after them."], "ionisation": {"vertical_ionisation_energy": {"eV": {"ωB97M-V": 7.92, "PBE0-D3(BJ)": 7.71, "r²SCAN-D4": 7.49, "B2GP-PLYP-D3(BJ)": 7.75}, "agreement": "They agree on its sign, and span 0.43 eV (5% of ωB97M-V's).", "of_which_eV": {"spin–orbit": 0.0}}, "adiabatic_ionisation_energy": {"eV": {"ωB97M-V": 7.09, "PBE0-D3(BJ)": 6.9, "r²SCAN-D4": 6.74, "B2GP-PLYP-D3(BJ)": 6.95}, "agreement": "They agree on its sign, and span 0.35 eV (5% of ωB97M-V's).", "of_which_eV": {"zero-point": -0.01, "spin–orbit": 0.0}}, "the_ion's_relaxation_from_the_neutral's_structure_in_ωB97M-V_eV": -0.82, "the_orbital_that_is_emptied_in_ωB97M-V": {"percent_on": {"C 2p": 52, "Ti 3d": 22, "H 1s": 16}, "rms_radius_Å": 1.7, "without_that_electron_it_is_a": "doublet"}}, "attachment": {"adiabatic_electron_affinity": {"eV": {"ωB97M-V": 0.44, "PBE0-D3(BJ)": 0.28, "r²SCAN-D4": 0.01, "B2GP-PLYP-D3(BJ)": 0.09}, "agreement": "They leave its sign open, as one is within 0.05 eV of zero, and span 0.43 eV (98% of ωB97M-V's).", "of_which_eV": {"zero-point": 0.12, "spin–orbit": 0.0}}, "anion's_vertical_detachment_energy": {"eV": {"ωB97M-V": 1.22, "PBE0-D3(BJ)": 1.03, "r²SCAN-D4": 0.68, "B2GP-PLYP-D3(BJ)": 0.87}, "agreement": "They agree on its sign, and span 0.54 eV (44% of ωB97M-V's).", "of_which_eV": {"spin–orbit": 0.0}}, "the_extra_electron's_orbital_in_the_relaxed_anion_in_ωB97M-V": {"percent_on": {"Ti 3d": 84, "O 2p": 5, "beyond the free atoms' filled and partly filled shells": 7}, "rms_radius_Å": 1.2, "without_that_electron_it_is_a": "singlet"}, "notes": ["At the neutral's structure, Ti(tBu)(OMe)3⁻ isn't bound in these calculations, so no vertical affinity is given."]}, "breaking": {"a_threshold_is": "The least energy that an electron has to bring, for two parts at rest in their lowest forms. An ion can appear later than that, since no barrier or rate of breaking is calculated, and attachment happens only at the molecule's resonances, which aren't calculated either. A negative threshold means that the step gives out energy. To break a bond into neutrals or an ion pair, an electron usually has to excite the molecule first, which can take several eV more than the energy given. Only the breaks that are listed were calculated, and another, such as one within a ligand or the loss of H2 or HX, may need less.", "breaks": [{"parts": [{"species": "Ti(OMe)3", "name": "trimethoxotitanium", "spins": {"Ti(OMe)3": "doublet", "Ti(OMe)3⁺": "singlet", "Ti(OMe)3⁻": "singlet"}, "in_ωB97M-V_eV": {"adiabatic ionisation energy": 6.77, "adiabatic electron affinity": 0.06}}, {"species": "tBu", "name": "tert-butyl radical", "spins": {"tBu": "doublet", "tBu⁺": "singlet", "tBu⁻": "singlet"}, "in_ωB97M-V_eV": {"adiabatic ionisation energy": 6.61, "adiabatic electron affinity": -0.14}}], "thresholds": [{"bond dissociation energy at 0 K": "Ti(tBu)(OMe)3 → Ti(OMe)3 + tBu", "eV": {"ωB97M-V": 1.97, "PBE0-D3(BJ)": 1.93, "r²SCAN-D4": 2.03, "B2GP-PLYP-D3(BJ)": 2.21}, "agreement": "They agree on its sign, and span 0.28 eV (14% of ωB97M-V's).", "of_which_eV": {"zero-point": -0.13, "spin–orbit": 0.0}}, {"dissociative ionisation": "e⁻ + Ti(tBu)(OMe)3 → Ti(OMe)3⁺ + tBu + 2 e⁻", "eV": {"ωB97M-V": 8.74, "PBE0-D3(BJ)": 8.56, "r²SCAN-D4": 8.44, "B2GP-PLYP-D3(BJ)": 8.63}, "agreement": "They agree on its sign, and span 0.30 eV (3% of ωB97M-V's).", "of_which_eV": {"zero-point": -0.07, "spin–orbit": 0.0}, "dissociation_energy_of_Ti(tBu)(OMe)3⁺_into_these_in_ωB97M-V_eV": 1.64}, {"dissociative ionisation": "e⁻ + Ti(tBu)(OMe)3 → Ti(OMe)3 + tBu⁺ + 2 e⁻", "eV": {"ωB97M-V": 8.58, "PBE0-D3(BJ)": 8.68, "r²SCAN-D4": 8.81, "B2GP-PLYP-D3(BJ)": 8.92}, "agreement": "They agree on its sign, and span 0.34 eV (4% of ωB97M-V's).", "of_which_eV": {"zero-point": -0.12, "spin–orbit": 0.0}, "dissociation_energy_of_Ti(tBu)(OMe)3⁺_into_these_in_ωB97M-V_eV": 1.49}, {"dissociative attachment": "e⁻ + Ti(tBu)(OMe)3 → Ti(OMe)3⁻ + tBu", "eV": {"ωB97M-V": 1.91, "PBE0-D3(BJ)": 2.02, "r²SCAN-D4": 2.08, "B2GP-PLYP-D3(BJ)": 2.24}, "agreement": "They agree on its sign, and span 0.33 eV (17% of ωB97M-V's).", "of_which_eV": {"zero-point": -0.2, "spin–orbit": 0.0}, "dissociation_energy_of_Ti(tBu)(OMe)3⁻_into_these_in_ωB97M-V_eV": 2.35}, {"dissociative attachment": "e⁻ + Ti(tBu)(OMe)3 → Ti(OMe)3 + tBu⁻", "eV": {"ωB97M-V": 2.11, "PBE0-D3(BJ)": 2.18, "r²SCAN-D4": 2.26, "B2GP-PLYP-D3(BJ)": 2.35}, "agreement": "They agree on its sign, and span 0.24 eV (11% of ωB97M-V's).", "of_which_eV": {"zero-point": -0.19, "spin–orbit": 0.0}, "dissociation_energy_of_Ti(tBu)(OMe)3⁻_into_these_in_ωB97M-V_eV": 2.55}, {"ion pair": "e⁻ + Ti(tBu)(OMe)3 → Ti(OMe)3⁻ + tBu⁺ + e⁻", "eV": {"ωB97M-V": 8.52, "PBE0-D3(BJ)": 8.77, "r²SCAN-D4": 8.86, "B2GP-PLYP-D3(BJ)": 8.95}, "agreement": "They agree on its sign, and span 0.43 eV (5% of ωB97M-V's).", "of_which_eV": {"zero-point": -0.2, "spin–orbit": 0.0}}]}, {"parts": [{"species": "Ti(tBu)(OMe)2", "name": "(tert-butyl)dimethoxotitanium", "spins": {"Ti(tBu)(OMe)2": "doublet", "Ti(tBu)(OMe)2⁺": "singlet", "Ti(tBu)(OMe)2⁻": "triplet"}, "in_ωB97M-V_eV": {"adiabatic ionisation energy": 6.03, "adiabatic electron affinity, to Ti(tBu)(OMe)2⁻ (rearranged)": 0.31}, "notes": ["Ti(tBu)(OMe)2 has 1 further Ti–C contact at a bonding distance (2.47 Å) and 1 further Ti–H contact at a bonding distance (2.14 Å).", "Ti(tBu)(OMe)2⁻ has 1 stretched or broken Ti–H bond (3.23 Å)."]}, {"species": "OCH3", "name": "methoxy radical", "spins": {"OCH3": "doublet", "OCH3⁺": "singlet", "OCH3⁻": "singlet"}, "in_ωB97M-V_eV": {"adiabatic ionisation energy, to OCH3⁺ (rearranged)": 7.17, "adiabatic electron affinity": 1.46}, "notes": ["OCH3⁺ has 1 stretched or broken C–H bond (1.89 Å) and 1 new O–H contact at a bonding distance (0.98 Å).", "In the search's def2-SVP, the lowest form with the neutral's bonds is a triplet 3.5 eV higher, which may not be a minimum."]}], "thresholds": [{"bond dissociation energy at 0 K": "Ti(tBu)(OMe)3 → Ti(tBu)(OMe)2 + OCH3", "eV": {"ωB97M-V": 4.34, "PBE0-D3(BJ)": 4.29, "r²SCAN-D4": 4.47, "B2GP-PLYP-D3(BJ)": 4.69}, "agreement": "They agree on its sign, and span 0.40 eV (9% of ωB97M-V's).", "of_which_eV": {"zero-point": -0.18, "spin–orbit": 0.0}}, {"dissociative ionisation": "e⁻ + Ti(tBu)(OMe)3 → Ti(tBu)(OMe)2⁺ + OCH3 + 2 e⁻", "eV": {"ωB97M-V": 10.38, "PBE0-D3(BJ)": 10.22, "r²SCAN-D4": 10.24, "B2GP-PLYP-D3(BJ)": 10.42}, "agreement": "They agree on its sign, and span 0.20 eV (2% of ωB97M-V's).", "of_which_eV": {"zero-point": -0.12, "spin–orbit": 0.0}, "dissociation_energy_of_Ti(tBu)(OMe)3⁺_into_these_in_ωB97M-V_eV": 3.29}, {"dissociative ionisation": "e⁻ + Ti(tBu)(OMe)3 → Ti(tBu)(OMe)2 + OCH3⁺ (rearranged) + 2 e⁻", "eV": {"ωB97M-V": 11.52, "PBE0-D3(BJ)": 11.65, "r²SCAN-D4": 11.91, "B2GP-PLYP-D3(BJ)": 11.87}, "agreement": "They agree on its sign, and span 0.39 eV (3% of ωB97M-V's).", "of_which_eV": {"zero-point": -0.07, "spin–orbit": 0.0}, "dissociation_energy_of_Ti(tBu)(OMe)3⁺_into_these_in_ωB97M-V_eV": 4.43}, {"dissociative attachment": "e⁻ + Ti(tBu)(OMe)3 → Ti(tBu)(OMe)2⁻ (rearranged) + OCH3", "eV": {"ωB97M-V": 4.03, "PBE0-D3(BJ)": 3.99, "r²SCAN-D4": 4.27, "B2GP-PLYP-D3(BJ)": 4.47}, "agreement": "They agree on its sign, and span 0.48 eV (12% of ωB97M-V's).", "of_which_eV": {"zero-point": -0.28, "spin–orbit": 0.0}, "dissociation_energy_of_Ti(tBu)(OMe)3⁻_into_these_in_ωB97M-V_eV": 4.47}, {"dissociative attachment": "e⁻ + Ti(tBu)(OMe)3 → Ti(tBu)(OMe)2 + OCH3⁻", "eV": {"ωB97M-V": 2.88, "PBE0-D3(BJ)": 2.91, "r²SCAN-D4": 3.09, "B2GP-PLYP-D3(BJ)": 3.19}, "agreement": "They agree on its sign, and span 0.31 eV (11% of ωB97M-V's).", "of_which_eV": {"zero-point": -0.21, "spin–orbit": 0.0}, "dissociation_energy_of_Ti(tBu)(OMe)3⁻_into_these_in_ωB97M-V_eV": 3.32}, {"ion pair": "e⁻ + Ti(tBu)(OMe)3 → Ti(tBu)(OMe)2⁺ + OCH3⁻ + e⁻", "eV": {"ωB97M-V": 8.92, "PBE0-D3(BJ)": 8.85, "r²SCAN-D4": 8.85, "B2GP-PLYP-D3(BJ)": 8.92}, "agreement": "They agree on its sign, and span 0.07 eV (1% of ωB97M-V's).", "of_which_eV": {"zero-point": -0.15, "spin–orbit": 0.0}}]}], "notes": ["In ωB97M-V the lowest dissociative ionisation here is e⁻ + Ti(tBu)(OMe)3 → Ti(OMe)3 + tBu⁺ + 2 e⁻, at 8.58 eV. Another is lower in PBE0-D3(BJ), r²SCAN-D4 and B2GP-PLYP-D3(BJ).", "In ωB97M-V the lowest dissociative attachment here is e⁻ + Ti(tBu)(OMe)3 → Ti(OMe)3⁻ + tBu, at 1.91 eV. It's the lowest in the other methods too."]}, "structures": [{"species": "Ti(tBu)(OMe)3", "spin": "singlet", "in_ωB97X-D3(BJ)": {"parts": [{"part": "Ti", "count": 1, "Hirshfeld_charge_e": 0.58}, {"part": "tBu", "count": 1, "distances_Å": {"Ti–C": 2.075}, "Hirshfeld_charge_e": -0.09}, {"part": "OMe", "count": 3, "distances_Å": {"Ti–O": 1.792}, "Hirshfeld_charge_e": -0.16}], "angles_degrees": {"C–Ti–O": [104], "O–Ti–O": [114]}, "zero_point_energy_eV": 6.707, "atoms_Å": "Ti 0.000 0.000 0.000; C -1.146 -2.437 1.156; C -1.633 -1.049 0.732; C -2.665 -1.146 -0.393; C -2.190 -0.271 1.927; H -1.987 -3.053 1.529; H -0.401 -2.376 1.967; H -0.686 -2.981 0.315; H -3.577 -1.674 -0.048; H -2.272 -1.705 -1.259; H -2.977 -0.149 -0.748; H -3.051 -0.803 2.378; H -2.543 0.731 1.631; H -1.432 -0.142 2.718; C 0.539 -1.020 -2.827; O 0.531 -0.945 -1.427; H 0.144 -0.093 -3.280; H -0.085 -1.865 -3.166; H 1.567 -1.180 -3.196; C -0.767 2.955 0.024; O -0.658 1.621 -0.393; H -1.812 3.183 0.297; H -0.466 3.636 -0.789; H -0.127 3.153 0.903; C 2.350 -0.582 1.856; O 1.173 -0.007 1.356; H 3.067 0.205 2.146; H 2.126 -1.192 2.748; H 2.830 -1.232 1.102"}}, {"species": "Ti(tBu)(OMe)3⁺", "spin": "doublet", "⟨S²⟩_in_ωB97M-V": 0.75, "starts_relaxed": {"by the learned potential": 36, "by DFT": 2}, "in_ωB97X-D3(BJ)": {"parts": [{"part": "Ti", "count": 1, "Hirshfeld_charge_e": 0.66, "Hirshfeld_spin": 0.22}, {"part": "tBu", "count": 1, "distances_Å": {"Ti–C": 2.318}, "Hirshfeld_charge_e": 0.48, "Hirshfeld_spin": 0.78}, {"part": "OMe", "count": 3, "distances_Å": {"Ti–O": 1.745}, "Hirshfeld_charge_e": -0.05, "Hirshfeld_spin": 0.0}], "angles_degrees": {"C–Ti–O": [105, 106], "O–Ti–O": [113]}, "zero_point_energy_eV": 6.698, "atoms_Å": "Ti 0.000 0.000 0.000; C -1.155 -2.512 0.979; C -1.826 -1.180 0.803; C -2.735 -0.996 -0.379; C -2.085 -0.350 2.029; H -1.931 -3.247 1.275; H -0.398 -2.503 1.777; H -0.710 -2.890 0.045; H -3.725 -1.420 -0.116; H -2.380 -1.531 -1.272; H -2.907 0.064 -0.622; H -2.886 -0.848 2.613; H -2.441 0.662 1.788; H -1.209 -0.291 2.694; C 0.658 -0.792 -2.911; O 0.413 -0.763 -1.514; H 0.312 0.144 -3.376; H 0.117 -1.644 -3.352; H 1.736 -0.919 -3.089; C -0.508 3.046 0.024; O -0.553 1.644 -0.192; H -1.521 3.402 0.266; H -0.160 3.544 -0.892; H 0.173 3.279 0.857; C 2.534 -0.516 1.689; O 1.244 -0.165 1.214; H 3.111 0.400 1.885; H 2.428 -1.084 2.625; H 3.058 -1.132 0.942"}}, {"species": "Ti(tBu)(OMe)3⁻", "spin": "doublet", "⟨S²⟩_in_ωB97M-V": 0.75, "starts_relaxed": {"by the learned potential": 36, "by DFT": 3}, "in_ωB97X-D3(BJ)": {"parts": [{"part": "Ti", "count": 1, "Hirshfeld_charge_e": 0.46, "Hirshfeld_spin": 0.89}, {"part": "tBu", "count": 1, "distances_Å": {"Ti–C": 2.192}, "Hirshfeld_charge_e": -0.39, "Hirshfeld_spin": 0.03}, {"part": "OMe", "count": 2, "distances_Å": {"Ti–O": 1.903}, "Hirshfeld_charge_e": -0.35, "Hirshfeld_spin": 0.01}, {"part": "OMe", "count": 1, "distances_Å": {"Ti–O": 1.926}, "Hirshfeld_charge_e": -0.38, "Hirshfeld_spin": 0.04}], "angles_degrees": {"C–Ti–O": [104, 110], "O–Ti–O": [107, 108, 122]}, "zero_point_energy_eV": 6.587, "atoms_Å": "Ti 0.000 0.000 0.000; C 0.737 2.976 -0.207; C 0.907 1.704 -1.038; C 0.200 1.883 -2.385; C 2.395 1.448 -1.280; H -0.328 3.216 -0.041; H 1.196 3.865 -0.704; H 1.210 2.888 0.788; H 0.609 2.744 -2.967; H 0.302 0.983 -3.017; H -0.882 2.066 -2.252; H 2.951 1.313 -0.335; H 2.881 2.295 -1.823; H 2.562 0.542 -1.889; C 1.527 -2.145 -1.380; O 0.331 -1.477 -1.154; H 2.303 -1.909 -0.620; H 1.960 -1.897 -2.373; H 1.384 -3.248 -1.358; C -2.178 1.463 1.416; O -1.759 0.587 0.425; H -1.381 1.686 2.158; H -3.038 1.047 1.985; H -2.512 2.436 0.995; C 2.076 0.199 2.227; O 0.939 -0.334 1.648; H 2.083 0.039 3.329; H 2.178 1.295 2.065; H 3.010 -0.264 1.836"}}], "notes_on_the_results": {"doubts": ["The singlet of Ti(tBu)(OMe)2⁻ lies too close to its triplet to be sure of its spin."]}, "run_times": ["ωB97X-D3(BJ) relaxations of a neutral species, with its vibrations, and its single points in four functionals and with spin–orbit coupling, and its ions at that structure, its Hartree–Fock orbitals and its dipole in small fields, in PySCF (29 atoms): 1,368 s on 16 vCPUs (AMD EPYC).", "search over the ions' shapes, conformers and spins, with the learned potential OrbMol-v2, 5 runs (5 to 29 atoms): 34 to 289 s each on 4 vCPUs (AMD EPYC).", "ωB97X-D3(BJ) relaxations of a cation, with its vibrations, and its single points in four functionals and with spin–orbit coupling, in PySCF (29 atoms): 2,746 s on 16 vCPUs (AMD EPYC).", "ωB97X-D3(BJ) relaxations of an anion, with its vibrations, and its single points in four functionals and with spin–orbit coupling, in PySCF (29 atoms): 3,130 s on 16 vCPUs (AMD EPYC).", "ωB97X-D3(BJ) relaxations of a neutral species, with its vibrations, and its single points in four functionals and with spin–orbit coupling, and its ions at that structure, its Hartree–Fock orbitals and its dipole in small fields, in PySCF, 3 runs (16 to 24 atoms): 1,446 to 3,493 s each on 8 vCPUs (AMD EPYC).", "ωB97X-D3(BJ) relaxations of a cation, with its vibrations, and its single points in four functionals and with spin–orbit coupling, in PySCF, 2 runs (16 to 24 atoms): 727 to 2,176 s each on 8 vCPUs (Intel Xeon).", "ωB97X-D3(BJ) relaxations of an anion, with its vibrations, and its single points in four functionals and with spin–orbit coupling, in PySCF, 2 runs (16 to 24 atoms): 1,359 to 4,366 s each on 8 vCPUs (AMD EPYC, Intel Xeon).", "ωB97X-D3(BJ) relaxations of a neutral species, with its vibrations, and its single points in four functionals and with spin–orbit coupling, and its ions at that structure, its Hartree–Fock orbitals and its dipole in small fields, in PySCF, 2 runs (5 to 13 atoms): 64 to 315 s each on 4 vCPUs (AMD EPYC).", "ωB97X-D3(BJ) relaxations of a cation, with its vibrations, and its single points in four functionals and with spin–orbit coupling, in PySCF, 2 runs (5 to 13 atoms): 71 to 149 s each on 4 vCPUs (AMD EPYC).", "ωB97X-D3(BJ) relaxations of an anion, with its vibrations, and its single points in four functionals and with spin–orbit coupling, in PySCF, 2 runs (5 to 13 atoms): 70 to 297 s each on 4 vCPUs (AMD EPYC).", "search over shapes, conformers and spins, with the learned potential OrbMol-v2 (24 atoms): 96 s on 4 vCPUs (AMD EPYC)."]}